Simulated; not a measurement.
{"material": "amorphous SiO₂/largely crystalline HfO₂ with an oxide layer of 75% Po and 25% Ta", "family": "dipole layers between amorphous silica and largely crystalline hafnia", "design": {"dopant": "Po", "codopant": "Ta", "share": 25}, "added_cations_1e14_per_cm2": {"Po": 5.44, "Ta": 1.81}, "method": "Learned potentials made this structure. NEP89 quenched the two films, and PET-MAD relaxed them, and then, with every mass set to 25 u, melted the middle of the stack at 5000 K, held it at 3200 K for 4.5 ps, cooled it to 1400 K in 9 ps and then to 100 K, and relaxed it. r²SCAN at 500 eV (PAW, Γ point, dipole correction) then relaxed it for up to 12 steps, towards 0.12 eV/Å. Atoms tagged 0 stayed where the potentials put them, and those tagged 2 moved as one body. The undoped stacks' and crystalline oxides' values were calculated beforehand in the DFT code, with the same PAW files. A threshold shift is the vacuum step of a blank, which is the same stack with a layer of HfO₂, less this stack's.", "check_against_measurements": "This method missed its check: for six elements, differences between mean shifts were 0.32 V off, where 0.25 was allowed and predicting no change gives 0.44. That supports a large change's direction, and not its size. The other quantities are unchecked. No measured shift was compared for Po.", "limits": "There is no silicon channel, gate metal or fixed charge, and the layer was put at the interface by hand. The potentials have no explicit long-range electrostatics. PET-MAD's energies favour large dipoles more than r²SCAN's do, so it probably exaggerates differences between layers. The slab's free faces can set its gap. The melt's height is fixed by an assumed volume for each oxide, which the added thickness mostly repeats.", "note": "This is one small glass. Its step scatters from glass to glass by 0.6 to 1.2 V, depending on the layer, so only the mean of many is a prediction. A state's shares are as the DFT code divides it among the atoms, and another division would give other shares.", "zero_of_the_shifts": "The blank only adds HfO₂ to HfO₂, which should shift nothing, yet its vacuum step lies 0.26 ± 0.05 V from that of the stack with no layer, for an unknown cause. So the zero of these shifts is unsure by about that much, and those from the blank were mostly more negative than the measured ones.", "threshold_shift_of_all_cells_V": {"mean": -0.857, "standard_error": 0.063, "cells": 126, "mean_from_the_stack_with_no_layer": -0.587}, "r2SCAN": {"vacuum_step_hafnia_less_silica_eV": -1.269, "slab_gap_eV": 2.998, "highest_filled_state_shares": {"O": 0.92, "Si": 0.08, "Hf": 0.0, "Po": 0.0, "Ta": 0.0}, "lowest_empty_state_shares": {"O": 0.47, "Si": 0.01, "Hf": 0.07, "Po": 0.42, "Ta": 0.03}, "threshold_shift_V": -0.73, "largest_force_left_eV_per_angstrom": 0.144, "dopants": {"Po": {"effective_coordination_number": 3.58, "oxygen_bond_angstrom": 2.066, "share_of_its_oxygens_on_Si": 0.29, "share_of_its_oxygens_on_Hf": 0.67}, "Ta": {"effective_coordination_number": 5.39, "oxygen_bond_angstrom": 1.965, "share_of_its_oxygens_on_Si": 0.0, "share_of_its_oxygens_on_Hf": 0.92}}, "Si_O_Si_bridges": 43, "oxygens_on_one_Si": 9, "O_O_bonds": 0}, "HSE06_on_that_structure": {"vacuum_step_hafnia_less_silica_eV": -1.355, "slab_gap_eV": 4.024}, "structure_from_the_learned_potentials": {"cell_angstrom": [10.5, 10.5, 30.0], "elements": "O O O O Si O O Si O O O Si O O Si O O Si O O O O O O O O O O Si O Si O Si O O Si O Si O O O O Si O Si O O Si O O Si Si Si O O Si O O O O O Si Si O Si Si O Si Si Si O O O O O O O O O O O Hf Hf O Hf Hf O O O O O O O O O O O O O Hf O Hf O Hf O O O Hf O O O O Hf O O O O O Hf O Hf O Hf Hf Hf Hf Hf Hf Hf Hf O O O Hf Hf O O Hf O O O Hf O Hf O O O O O O O O O Po Ta O Po Po O Po O O O O Po O Po O Ta", "tags": "1011110101001111001100110100100110001000100101010101011100000001010010011121111122212121112221212222221212111222111122121121111121221222222211121111111111111111111111111", "positions_angstrom": [[1.177, 2.067, 9.888], [8.316, 8.392, 5.597], [5.032, 7.692, 14.553], [10.236, 8.848, 11.789], [8.286, 3.718, 13.821], [8.414, 4.89, 12.702], [6.318, 6.711, 5.418], [2.804, 0.607, 13.437], [1.421, 1.264, 5.672], [4.579, 2.063, 9.978], [6.534, 1.057, 6.097], [5.37, 5.598, 6.11], [3.883, 9.896, 10.264], [4.222, 5.335, 9.921], [8.629, 8.851, 11.611], [9.772, 1.399, 11.52], [9.181, 1.003, 5.738], [1.27, 0.757, 8.969], [0.123, 2.373, 18.778], [9.711, 0.654, 14.155], [0.269, 9.429, 5.873], [5.67, 9.144, 5.905], [8.06, 7.489, 12.266], [3.304, 7.588, 8.987], [2.613, 5.385, 7.713], [6.57, 5.634, 11.037], [7.86, 4.992, 8.274], [8.038, 2.604, 7.455], [5.002, 5.942, 11.231], [3.978, 0.631, 5.873], [2.709, 4.539, 6.329], [9.074, 6.047, 10.344], [3.594, 8.306, 10.412], [3.137, 3.019, 6.626], [5.168, 0.045, 8.17], [8.206, 8.943, 8.497], [1.136, 9.925, 9.836], [0.126, 0.5, 6.256], [1.202, 4.577, 5.736], [2.591, 0.856, 8.042], [0.714, 8.77, 16.025], [9.595, 8.329, 7.918], [6.825, 8.054, 6.179], [4.842, 7.583, 11.124], [2.78, 1.459, 6.541], [2.184, 0.407, 14.934], [8.992, 4.563, 5.935], [8.025, 5.984, 11.61], [10.44, 6.802, 5.944], [4.433, 5.509, 12.657], [10.389, 5.257, 6.417], [1.201, 9.381, 11.374], [3.793, 6.082, 8.554], [8.034, 10.133, 12.443], [9.493, 3.547, 9.914], [8.855, 1.02, 12.81], [3.939, 5.173, 5.441], [8.042, 10.459, 7.931], [7.034, 8.044, 7.808], [0.086, 0.824, 7.868], [4.993, 6.322, 7.51], [9.786, 8.22, 6.303], [7.77, 4.099, 6.924], [8.148, 8.967, 10.084], [9.235, 4.966, 9.144], [4.425, 0.66, 9.441], [6.305, 4.276, 6.266], [5.329, 0.082, 6.547], [0.008, 2.686, 10.826], [7.97, 1.132, 6.82], [10.423, 5.112, 8.052], [2.27, 8.165, 11.357], [9.637, 7.112, 20.979], [2.914, 1.84, 19.81], [5.637, 7.078, 24.528], [7.981, 8.925, 19.135], [1.728, 3.894, 20.413], [8.24, 1.645, 19.004], [9.497, 5.269, 19.189], [1.691, 7.368, 20.626], [8.4, 1.827, 22.766], [1.68, 8.824, 24.154], [4.266, 0.075, 23.055], [4.479, 3.673, 20.933], [9.514, 3.577, 23.055], [5.66, 5.393, 20.498], [5.678, 5.322, 22.572], [2.252, 3.236, 17.174], [6.716, 1.354, 16.475], [7.001, 6.844, 20.106], [8.079, 7.073, 24.58], [2.827, 0.075, 24.579], [3.151, 5.325, 22.766], [9.444, 0.177, 16.951], [0.386, 7.077, 24.526], [9.776, 3.364, 20.959], [5.637, 3.574, 24.53], [0.429, 8.823, 22.569], [2.828, 3.574, 24.582], [1.679, 5.324, 24.154], [8.078, 0.074, 24.578], [6.932, 8.824, 24.155], [4.9, 2.692, 18.527], [1.68, 1.822, 24.154], [4.957, 8.525, 18.935], [0.428, 5.325, 22.568], [4.325, 10.258, 20.958], [7.534, 0.144, 17.937], [4.496, 7.186, 20.994], [3.15, 1.826, 22.766], [8.402, 8.824, 22.765], [8.399, 5.326, 22.764], [2.55, 9.581, 16.436], [6.938, 6.493, 17.386], [4.175, 10.252, 13.331], [2.968, 2.184, 13.135], [8.078, 3.576, 24.582], [5.678, 1.817, 22.572], [0.048, 8.897, 20.461], [0.427, 1.816, 22.57], [0.64, 5.6, 20.392], [9.822, 0.204, 20.943], [6.93, 1.823, 24.156], [6.23, 8.812, 20.372], [3.098, 3.772, 18.88], [8.539, 6.962, 18.548], [0.976, 1.697, 20.514], [3.703, 6.105, 14.406], [4.265, 3.576, 23.058], [4.905, 1.688, 20.245], [2.828, 7.074, 24.58], [5.678, 8.822, 22.572], [1.648, 5.662, 18.448], [9.516, 0.076, 23.053], [6.93, 5.324, 24.156], [3.15, 8.825, 22.765], [0.387, 3.577, 24.524], [4.266, 7.077, 23.055], [5.638, 0.076, 24.528], [0.386, 0.075, 24.526], [4.532, 5.433, 18.746], [3.143, 8.659, 20.075], [7.037, 4.018, 14.79], [9.516, 7.075, 23.053], [1.703, 0.005, 12.39], [7.076, 3.97, 20.196], [4.543, 9.764, 16.261], [2.544, 7.156, 15.904], [1.693, 10.108, 20.343], [2.477, 8.381, 18.156], [9.818, 6.561, 16.782], [7.39, 9.236, 16.284], [6.26, 0.266, 19.564], [1.277, 3.32, 13.869], [1.05, 7.04, 17.258], [1.816, 0.465, 17.623], [0.694, 1.925, 16.878], [4.978, 6.895, 17.259], [10.424, 8.017, 18.619], [6.346, 3.345, 16.622], [0.655, 3.645, 11.958], [9.706, 3.608, 14.558], [1.984, 5.15, 14.045], [4.608, 5.235, 15.908], [9.35, 9.414, 15.36], [8.105, 3.824, 17.508], [5.678, 9.596, 14.629], [7.906, 2.281, 13.091], [8.64, 3.403, 19.372]]}, "structure_after_r2SCAN": {"cell_angstrom": [10.5, 10.5, 30.0], "elements": "O O O O Si O O Si O O O Si O O Si O O Si O O O O O O O O O O Si O Si O Si O O Si O Si O O O O Si O Si O O Si O O Si Si Si O O Si O O O O O Si Si O Si Si O Si Si Si O O O O O O O O O O O Hf Hf O Hf Hf O O O O O O O O O O O O O Hf O Hf O Hf O O O Hf O O O O Hf O O O O O Hf O Hf O Hf Hf Hf Hf Hf Hf Hf Hf O O O Hf Hf O O Hf O O O Hf O Hf O O O O O O O O O Po Ta O Po Po O Po O O O O Po O Po O Ta", "tags": "1011110101001111001100110100100110001000100101010101011100000001010010011121111122212121112221212222221212111222111122121121111121221222222211121111111111111111111111111", "positions_angstrom": [[1.167, 2.065, 9.894], [8.316, 8.392, 5.597], [5.06, 7.932, 14.462], [10.244, 8.858, 11.782], [8.313, 3.733, 13.768], [8.473, 4.876, 12.627], [6.318, 6.711, 5.418], [2.731, 0.809, 13.357], [1.421, 1.264, 5.672], [4.542, 2.094, 9.94], [6.534, 1.057, 6.097], [5.37, 5.598, 6.11], [3.875, 9.918, 10.246], [4.238, 5.349, 9.923], [8.641, 8.867, 11.603], [9.826, 1.522, 11.637], [9.181, 1.003, 5.738], [1.27, 0.757, 8.969], [0.093, 2.549, 18.668], [9.645, 0.572, 14.195], [0.269, 9.429, 5.873], [5.67, 9.144, 5.905], [8.084, 7.5, 12.266], [3.284, 7.585, 8.99], [2.613, 5.385, 7.713], [6.604, 5.668, 11.009], [7.86, 4.992, 8.274], [8.038, 2.604, 7.455], [5.039, 5.98, 11.205], [3.978, 0.631, 5.873], [2.709, 4.539, 6.329], [9.104, 6.073, 10.32], [3.598, 8.328, 10.396], [3.137, 3.019, 6.626], [5.168, 0.045, 8.17], [8.206, 8.943, 8.497], [1.139, 9.93, 9.841], [0.126, 0.5, 6.256], [1.202, 4.577, 5.736], [2.591, 0.856, 8.042], [0.774, 9.007, 15.835], [9.595, 8.329, 7.918], [6.825, 8.054, 6.179], [4.868, 7.619, 11.082], [2.78, 1.459, 6.541], [2.138, 0.778, 14.886], [8.992, 4.563, 5.935], [8.059, 6.007, 11.582], [10.44, 6.802, 5.944], [4.502, 5.58, 12.652], [10.389, 5.257, 6.417], [1.208, 9.405, 11.384], [3.793, 6.082, 8.554], [8.046, 10.17, 12.396], [9.467, 3.537, 9.895], [8.861, 1.038, 12.852], [3.939, 5.173, 5.441], [8.042, 10.459, 7.931], [7.034, 8.044, 7.808], [0.086, 0.824, 7.868], [4.993, 6.322, 7.51], [9.786, 8.22, 6.303], [7.77, 4.099, 6.924], [8.148, 8.968, 10.083], [9.235, 4.966, 9.144], [4.409, 0.684, 9.418], [6.305, 4.276, 6.266], [5.329, 0.082, 6.547], [0.029, 2.753, 10.822], [7.97, 1.132, 6.82], [10.423, 5.112, 8.052], [2.3, 8.208, 11.386], [9.614, 7.35, 20.829], [2.866, 2.075, 19.645], [5.641, 7.308, 24.404], [7.928, 9.165, 19.038], [1.734, 4.14, 20.232], [8.145, 1.884, 18.869], [9.543, 5.507, 19.057], [1.694, 7.586, 20.508], [8.404, 2.057, 22.641], [1.684, 9.054, 24.03], [4.27, 0.305, 22.931], [4.518, 3.877, 20.8], [9.517, 3.807, 22.931], [5.62, 5.621, 20.366], [5.682, 5.552, 22.448], [2.108, 3.428, 16.961], [6.728, 1.672, 16.366], [6.977, 7.103, 20.079], [8.083, 7.303, 24.456], [2.831, 0.304, 24.454], [3.155, 5.555, 22.642], [9.385, 0.181, 16.931], [0.39, 7.307, 24.402], [9.77, 3.592, 20.825], [5.641, 3.804, 24.406], [0.433, 9.053, 22.445], [2.832, 3.804, 24.458], [1.683, 5.554, 24.03], [8.082, 0.304, 24.454], [6.936, 9.054, 24.031], [4.818, 2.925, 18.329], [1.684, 2.052, 24.03], [4.934, 8.701, 18.795], [0.432, 5.555, 22.444], [4.318, 10.466, 20.822], [7.447, 0.367, 17.79], [4.482, 7.427, 20.869], [3.154, 2.056, 22.642], [8.406, 9.054, 22.641], [8.403, 5.556, 22.64], [2.542, 9.866, 16.319], [6.931, 6.581, 17.421], [4.094, 10.451, 13.313], [2.86, 2.35, 12.912], [8.082, 3.806, 24.458], [5.682, 2.046, 22.448], [0.049, 9.145, 20.36], [0.431, 2.046, 22.446], [0.655, 5.829, 20.27], [9.807, 0.447, 20.808], [6.934, 2.053, 24.032], [6.186, 9.051, 20.266], [3.034, 3.984, 18.641], [8.518, 7.206, 18.573], [0.952, 1.906, 20.402], [3.738, 6.348, 14.325], [4.269, 3.806, 22.934], [4.833, 1.919, 20.052], [2.832, 7.304, 24.456], [5.682, 9.052, 22.448], [1.613, 5.904, 18.253], [9.52, 0.306, 22.929], [6.934, 5.554, 24.032], [3.154, 9.055, 22.641], [0.391, 3.806, 24.4], [4.269, 7.306, 22.931], [5.642, 0.306, 24.404], [0.39, 0.305, 24.402], [4.442, 5.68, 18.639], [3.13, 8.883, 19.96], [7.098, 4.18, 14.726], [9.52, 7.305, 22.929], [1.642, 0.05, 12.405], [7.071, 4.313, 19.824], [4.53, 10.047, 16.171], [2.609, 7.4, 15.844], [1.691, 10.343, 20.24], [2.434, 8.643, 18.041], [9.727, 7.036, 16.623], [7.199, 9.421, 16.167], [6.178, 0.489, 19.383], [1.351, 3.61, 13.723], [1.042, 7.341, 17.147], [1.742, 0.681, 17.534], [0.58, 2.079, 16.76], [5.003, 7.108, 17.169], [10.433, 8.255, 18.541], [6.528, 3.665, 16.608], [0.68, 3.842, 11.833], [9.765, 3.565, 14.451], [1.979, 5.481, 13.865], [4.622, 5.445, 15.817], [9.283, 9.36, 15.41], [8.427, 3.943, 17.275], [5.658, 9.839, 14.55], [7.862, 2.269, 13.144], [8.691, 3.613, 19.209]]}, "run_times": ["melt and quench of 2 cells with the learned potential PET-MAD, 64 runs (169 atoms): 2,143 to 4,948 s each on 4 vCPUs (AMD EPYC, Intel Xeon).", "r²SCAN relaxation, 128 runs (169 atoms): 543 to 2,041 s each on 16 vCPUs (AMD EPYC, Intel Xeon).", "HSE06 single point, 4 runs (169 atoms): 779 to 1,603 s each on 16 vCPUs (AMD EPYC)."]}